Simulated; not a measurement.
{"formula": "LaAuO2", "space_group": "Immm", "property": "dielectric response", "method": {"name": "r²SCAN perturbation theory, at 0 K", "program": "dft", "known_error": "In our tests against measurements, in r²SCAN, electronic permittivities over 5, in transition metals' compounds, were typically 16% too high (12 crystals), and static ones under 20 in those compounds were 13% off (10, mostly measured at room temperature)."}, "notes": ["The indices and the reflectance, at normal incidence, hold well below the gap and above the vibrations, and the polarisability is by Clausius and Mossotti's relation. A single permittivity is a mean over directions, and the single index and the reflectance follow from the mean electronic permittivity. The principal indices are listed lowest first, and the birefringence is their spread.", "Tensors have x along a and y in the plane of a and b, and a Born tensor is that of the atom at its site's listed position, with a row for each direction of the field.", "The listed frequencies are harmonic, at Γ and transverse, with each degenerate set given once. Stability away from Γ wasn't calculated.", "The values leave out spin–orbit coupling.", "The remaining notes are on the crystal's structure and ground state.", "In our tests on compounds of Rh, Ir, Pd, Pt or Au with oxygen or a halogen, the gap in r²SCAN was typically 30 to 50% narrower than HSE06's, which may itself be too wide.", "With spin–orbit coupling a gap in r²SCAN is usually too narrow, so it needn't be nearer the real one than the gap without."], "caution": "Some of these results are doubtful; see the notes after them.", "structure": {"cell": {"a": 3.843, "b": 6.301, "c": 12.372}, "sites": [["La", "4i", 0, 0, 0.3016], ["Au", "4g", 0, 0.247, 0], ["O", "8l", 0, 0.2596, 0.1627]], "relaxed_in": "r²SCAN", "starting_structure": "a calculated one from the Alexandria database"}, "values": {"static_permittivity": 12.1, "electronic_permittivity": 5.31, "ionic_permittivity": 6.75, "refractive_index": 2.31, "principal_refractive_indices": [2.139, 2.29, 2.475], "birefringence": 0.335, "reflectance_below_the_gap": 0.156, "electronic_polarisability_Å3_per_formula_unit": 10.5, "static_permittivity_tensor": [[12.2, 0, 0], [0, 13.6, 0], [0, 0, 10.4]], "electronic_permittivity_tensor": [[4.58, 0, 0], [0, 6.12, 0], [0, 0, 5.24]], "born_charges_e": [{"site": "La", "mean": 4.27, "tensor": [[4.35, 0, 0], [0, 4.47, 0], [0, 0, 4.0]]}, {"site": "Au", "mean": 0.44, "tensor": [[-0.63, 0, 0], [0, -0.16, 0], [0, 0, 2.1]]}, {"site": "O", "mean": -2.35, "tensor": [[-1.86, 0, 0], [0, -2.16, 0.44], [0, 0.4, -3.05]]}], "infrared_active_frequencies_cm-1": [94, 96, 168, 282, 293, 435, 540, 559], "permittivity_that_each_adds": [1.09, 0.74, 0.8, 1.45, 1.72, 0.01, 0.91, 0.03], "other_optical_frequencies_cm-1": [67, 78, 99, 112, 124, 193, 228, 232, 253, 323, 371, 577, 630], "highest_polar_longitudinal_frequency_cm-1": 670}, "ground_state": {"method": "r²SCAN", "program": "dft", "energy_above_hull_meV_per_atom": 76, "magnetic_order": "none"}, "notes_on_the_results": {"notes": ["The k-mesh may be coarse for the vibrations. It wasn't refined further, since a small error in their forces would change the static permittivity by under 4%.", "Of the 6.75 that the ions add to the mean permittivity, 1.72 comes from the vibration at 293 cm⁻¹ (kinetic energy 89% O), 1.45 from that at 282 cm⁻¹ (89% O) and 1.09 from that at 94 cm⁻¹ (53% La and 45% Au). The polar vibrations' mean frequency, weighted by what each adds and taken over inverse squares, is 157 cm⁻¹.", "The lowest optical vibration's kinetic energy is 99% Au, and the highest one's 100% O.", "The structure's symmetry forbids piezoelectricity.", "The remaining notes are on the crystal's structure and ground state.", "Another structure of this formula, one from the Materials Project in space group P6_3/mmc, lies 14 meV per atom below the crystal."]}, "run_times": {"this_property": ["r²SCAN DFPT Γ-point phonons, permittivity and Born charges with their ground state (8 atoms, 120 k-points, 360-point k-mesh for the density and further k-points of its own for the field's response): 1.7 min on 16 vCPUs (Intel Xeon)."]}}